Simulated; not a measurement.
{"formula": "POBr3", "space_group": "Pnma", "property": "spin–orbit splittings at the band edges", "method": {"name": "r²SCAN with spin–orbit coupling", "program": "dft", "known_error": "In our tests on 11 semiconductors with no atom heavier than tellurium, r²SCAN's split-off energies were typically 5% under the measured ones (in Carrier and Wei, arXiv:cond-mat/0403409), while its gaps are usually too narrow, and its spin splittings have had only one test against measurement (Sakano et al., arXiv:1205.3005)."}, "notes": ["The bands, and so the gap, were made self-consistent with spin–orbit coupling, with no atom moved.", "The crystal has an inversion, which with time reversal keeps every level twofold, so no band's spins are split.", "Coordinates of k are in the reciprocal axes of the conventional cell.", "The remaining notes are on the crystal's structure and ground state.", "In a crystal of molecules, the gap in r²SCAN+rVV10 was typically 35 to 45% narrower than by G₀W₀ in our tests."], "structure": {"cell": {"a": 9.135, "b": 9.71, "c": 6.143}, "sites": [["P", "4c", 0.1954, 0.25, 0.1316], ["O", "4c", 0.3406, 0.25, 0.0292], ["Br", "4c", 0.0186, 0.25, 0.8949], ["Br", "8d", 0.1574, 0.0716, 0.3389]], "relaxed_in": "r²SCAN+rVV10", "starting_structure": "a measured one from the Crystallography Open Database"}, "values": {"r²SCAN_gap_without_the_coupling_eV": 3.53, "r²SCAN_gap_with_the_coupling_eV": 3.49, "valence_top_at": "near k = (0, 0, 0.29)", "conduction_bottom_at": "Γ", "valence_spin_splitting_meV": 0, "valence_spin_splitting_coefficient_α_eV_Å": 0, "conduction_spin_splitting_meV": 0, "conduction_spin_splitting_coefficient_α_eV_Å": 0}, "ground_state": {"method": "r²SCAN+rVV10", "program": "dft", "energy_above_hull_meV_per_atom": 3, "magnetic_order": "none"}, "notes_on_the_results": {"notes": ["Without the coupling, neither edge is a threefold level that lies clear of the other bands, so no split-off energy is given.", "The remaining notes are on the crystal's structure and ground state.", "Its volume ends 6% smaller than in the measured structure from which it began. The calculation leaves out thermal and zero-point expansion."]}, "run_times": {"this_property": ["r²SCAN single point, 2 runs (20 atoms): 13 s (16 k-points) and 14 s (72 k-points) on 4 vCPUs (AMD EPYC).", "r²SCAN single point with band energies, 2 runs (20 atoms, 16 k-points): 9 s (bands at 19 k-points) and 10 s (bands at 58 k-points) on 16 vCPUs (AMD EPYC).", "r²SCAN+SOC single point with band energies (20 atoms, 16 k-points, with a search for the band edges over many further k-points): 16 s on 16 vCPUs (AMD EPYC).", "Together these used 11 vCPU-minutes."]}}